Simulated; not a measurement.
{"formula": "PuGe2", "space_group": "I4_1/amd", "property": "relaxed structure and formation energy", "method": {"name": "r²SCAN", "program": "dft", "known_error": "On compounds of Pa to Cm in our tests, with or without rVV10, it missed over 50 measured formation enthalpies by 0.07 to 0.08 eV per atom and 147 volumes by 2.2% on average."}, "notes": ["A learned potential took the relaxation's first steps, and DFT finished it. No distortion of lower symmetry was looked for, except any that an order of spins or orbitals brings, so the crystal may be unstable against one.", "The values with spin–orbit coupling rest on a further run, with no atom moved and the spins started along c. All the others leave it out. With Pa to Cm we haven't tested the coupling's effect on the formation energy against measurement, and it can differ much between functionals and between programs.", "The hull is built from a list of measured and predicted phases of these elements, in the same method. Most of those were relaxed by a learned potential and then loosely by DFT, which in a few left the potential's cell as it was.", "In our tests the cohesive energies of Th to Cm missed by up to 1 eV per atom.", "The density takes Pu's mass number as 244.", "The states at the Fermi level are averaged over about 0.1 eV.", "A real form can lie above another if it is made at high pressure or temperature. DFT can also misrank two forms, as r²SCAN puts rutile above anatase, and hcp Co above bcc.", "A partly filled 5f shell has several states in r²SCAN, and a calculation can end in one that is up to 0.1 eV per atom above the lowest, with another gap and another ranking of the magnetic orders. In our tests, r²SCAN's volumes for metals with moments on plutonium ran from 6% too small to 10% too large.", "The moments on plutonium are the spins alone, without the orbital moment, which opposes the spin and is usually as large or larger. The real moments on plutonium, and their order, may be quite different, and in many such metals they vanish. With five 5f electrons plutonium's real moment is about 1 μB at most, and with six it is zero, so a larger spin here doesn't mean a larger real moment.", "Plutonium has no stable isotope, so this crystal is radioactive.", "DFT can miss strong correlation in the 5f bands of plutonium, so the real states at the Fermi level may be quite different.", "r²SCAN can give a metal moments that are too large, or that the real one lacks, and can choose the wrong order."], "caution": "Some of these results are doubtful; see the notes after them.", "values": {"formation_energy_eV_per_atom": -0.477, "energy_above_hull_meV_per_atom": 60, "cohesive_energy_eV_per_atom": 4.14, "band_gap_eV": 0.0, "states_at_fermi_level_per_eV_per_atom": 0.62, "unenhanced_sommerfeld_coefficient_mJ_per_K2_per_mol_of_atoms": 1.45, "density_g_per_cm3": 9.86, "volume_Å3_per_atom": 21.86, "magnetic_order": "antiferromagnetic", "kind_of_order_is_decided_in_this_method": true, "net_moment_μB_per_formula_unit": 0.0, "formation_energy_with_spin_orbit_eV_per_atom": -0.442, "band_gap_with_spin_orbit_eV": 0.0, "states_at_fermi_level_with_spin_orbit_per_eV_per_atom": 0.87, "dimensions_of_bonding": 3, "is_polar": false, "nearest_neighbours_Å": {"Ge–Ge": 2.47, "Pu–Ge": 3.14}, "neighbours": {"Pu": "12 Ge (8 at 3.14 and 4 at 3.38 Å)", "Ge": "3 Ge (2 at 2.47 and 1 at 2.58 Å) and 6 Pu (4 at 3.14 and 2 at 3.38 Å)"}, "lowest_mixture_of_other_formulas": [{"formula": "Pu3Ge5", "space_group": "P-62c", "share_of_atoms": 0.889, "formation_energy_eV_per_atom": -0.605, "structure_is_by_analogy": true}, {"formula": "Ge", "share_of_atoms": 0.111}], "energy_above_that_mixture_meV_per_atom": 60}, "measured": ["Measured: density 10.98 g/cm³ (ThSi2 type, Ge-rich, X-ray density).", "Measured: density 10.98 g/cm³ (ThSi2 type, X-ray).", "Measured: volume 19.36 Å³/atom (diffraction)."], "structure": {"origin_choice": 2, "cell": {"a": 4.047, "c": 16.014}, "sites": [["Pu", "4a", 0, 0.75, 0.125], ["Ge", "8e", 0, 0.25, 0.2944]], "relaxed_in": "r²SCAN", "before_relaxation": {"source": "a calculated one from the Materials Project", "space_group": "I4_1/amd", "origin_choice": 2, "cell": {"a": 4.04, "c": 16.034}, "sites": [["Pu", "4a", 0, 0.75, 0.125], ["Ge", "8e", 0, 0.25, 0.2953]]}}, "notes_on_the_results": {"notes": ["The formation energy is relative to distorted δ-Pu (not its usual form, antiferromagnetic in r²SCAN, unlike the real metal) and diamond Ge.", "Another structure of this formula, one built by analogy with a form of UGe₂, in space group Cmmm, lies 7 meV per atom below the crystal. That structure has a formation energy of −0.484 eV per atom and 21.5 Å³ per atom, and is listed with 6 atoms in its primitive cell. On its own mesh of k-points, that structure's gap is zero in r²SCAN.", "The relaxed crystal is itself among the listed phases, one from the Materials Project, and the Materials Project or the COD lists a sample in its space group.", "In its magnetic order, a distortion strains the crystal by up to 0.7% and shifts atoms by up to 0.04 Å, which is averaged out in the structure that is given.", "Spin–orbit coupling's change in the states at the Fermi level is so large that it may come from a sharp peak in the density of states, and is then unreliable."]}, "run_times": {"relaxation_and_ground_state": ["r²SCAN single point, 6 runs (6 atoms, spin-polarised): from 15 s (64 k-points) to 70 s (800 k-points) on 4 vCPUs (AMD EPYC), summing to 4.0 min.", "r²SCAN single point, 6 runs (12 atoms, spin-polarised): from 27 s (196 k-points, light settings) to 1.7 min (324 k-points) on 16 vCPUs (AMD EPYC), summing to 4.5 min.", "r²SCAN relaxation, 2 runs (spin-polarised): 46 s (6 atoms, 400 k-points, 6 steps) and 5.4 min (12 atoms, 160 k-points, 7 steps) on 16 vCPUs (AMD EPYC).", "r²SCAN single point with band energies (12 atoms, 324 k-points, bands at 226 k-points, spin-polarised): 2.0 min on 16 vCPUs (AMD EPYC).", "r²SCAN single point with density of states (12 atoms, 80 k-points, 640-point k-mesh for the density of states, spin-polarised): 58 s on 16 vCPUs (AMD EPYC).", "r²SCAN+SOC single point with density of states (12 atoms, 80 k-points, 640-point k-mesh for the density of states): 11 min on 16 vCPUs (AMD EPYC).", "Together these used 6.7 vCPU-hours."]}}